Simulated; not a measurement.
{"formula": "Hg2Ge2AsP3", "space_group": "C2", "property": "Seebeck coefficient against doping and temperature", "of": {"carriers": "holes"}, "method": {"name": "Boltzmann equation at a constant relaxation time, on r²SCAN's bands with spin–orbit coupling", "program": "The DFT code and BoltzTraP2 26.3.1", "known_error": "In our tests on six undoped semimetals at 300 K, it had the wrong sign in four, and missed the measured coefficients by 9 to 177 μV/K. In later tests with the DFT code on ScAs and WSi₂, whose bands overlap by over 1 eV, it had the right signs, and missed their small coefficients by up to 7 μV/K. In our tests on 18 doped crystals with gaps under 1 eV in r²SCAN, it missed 76 measured coefficients by 24 μV/K in the median, and nine in ten by under 100."}, "notes": ["BoltzTraP2 interpolated the bands from 459 k-points that symmetry leaves distinct, and misses further points near the edges by about 5 meV.", "The undoped values hang on the gap, and the coefficient above all on the assumption that electrons and holes have the same relaxation time. At 300 K they hold only for a perfect crystal, since a real one's defects can outnumber so few carriers.", "Each mass is that of one parabolic band with as many holes and the same conductivity or Seebeck coefficient. Those are of the holes alone, and count the undoped crystal's own among them.", "The values without an axis are for grains of all orientations side by side. In so low a symmetry the axes are the conductivity's principal ones, which are found anew at each doping and temperature.", "While one sign of carrier conducts, the coefficient depends on how the relaxation time changes with energy, and not on its length. The second set of values has scattering in proportion to the density of states, which in doped crystals missed measurements by more, nearly always falling short, and sometimes had the wrong sign.", "Doping only moves the Fermi level in the static crystal's bands, which is crude at 10²¹ per cm³. Phonon drag and polarons are left out, and whether the crystal can be so doped or so heated isn't calculated.", "The remaining notes are on the crystal's structure and ground state.", "The ground state's two gaps alone don't show whether spin–orbit coupling has inverted the bands."], "caution": "Some of these results are doubtful; see the notes after them.", "structure": {"cell": {"a": 12.421, "b": 5.773, "c": 5.803, "beta": 117.37}, "sites": [["Hg", "4c", 0.1303, 0, 0.8684], ["Ge", "4c", 0.1263, 0.4854, 0.38], ["As", "2a", 0, 0.7164, 0], ["P", "2b", 0, 0.2701, 0.5], ["P", "4c", 0.2494, 0.2365, 0.282]], "relaxed_in": "r²SCAN", "starting_structure": "a calculated one from the Open Quantum Materials Database"}, "values": {"net_doping_per_cm3": [1e+18, 1e+19, 1e+20, 1e+21], "seebeck_coefficient_microvolt_per_K": {"300 K": [271, 166, 90, 41], "600 K": [-11, 259, 169, 79], "900 K": [-47, 144, 229, 110]}, "seebeck_coefficient_with_scattering_by_density_of_states_microvolt_per_K": {"300 K": [-138, 29, 16, 6], "600 K": [-106, -161, -5, 11], "900 K": [-62, -109, -114, 8]}, "seebeck_coefficient_by_axis_microvolt_per_K": {"best conducting": {"300 K": [253, 134, 79, 38], "600 K": [-4, 232, 151, 73], "900 K": [-42, 133, 210, 102]}, "second": {"300 K": [317, 218, 95, 40], "600 K": [-8, 288, 174, 77], "900 K": [-46, 159, 232, 109]}, "third": {"300 K": [298, 206, 104, 46], "600 K": [-26, 281, 192, 87], "900 K": [-55, 147, 253, 120]}}, "conductivity_over_relaxation_time_1e18_per_ohm_m_s": {"300 K": [0.17, 1.2, 7.5, 49], "600 K": [0.5, 0.94, 6.8, 47], "900 K": [1.3, 1.3, 6.0, 43]}, "conductivity_over_relaxation_time_by_axis_1e18_per_ohm_m_s": {"best conducting": {"300 K": [0.34, 2.1, 9.7, 54], "600 K": [0.71, 1.4, 8.7, 51], "900 K": [1.7, 1.6, 7.4, 47]}, "second": {"300 K": [0.094, 0.85, 7.7, 47], "600 K": [0.42, 0.82, 6.8, 45], "900 K": [1.2, 1.1, 5.9, 42]}, "third": {"300 K": [0.075, 0.63, 5.0, 46], "600 K": [0.36, 0.62, 5.0, 44], "900 K": [1.1, 0.97, 4.8, 41]}}, "undoped_seebeck_coefficient_microvolt_per_K": {"300 K": -116, "600 K": -80, "900 K": -65}, "undoped_seebeck_coefficient_with_scattering_by_density_of_states_microvolt_per_K": {"300 K": -155, "600 K": -81, "900 K": -56}, "undoped_seebeck_coefficient_by_axis_microvolt_per_K": {"best conducting": {"300 K": -85, "600 K": -71, "900 K": -59}, "second": {"300 K": -146, "600 K": -84, "900 K": -67}, "third": {"300 K": -153, "600 K": -94, "900 K": -74}}, "undoped_conductivity_over_relaxation_time_1e18_per_ohm_m_s": {"300 K": 0.1, "600 K": 0.6, "900 K": 1.4}, "undoped_conductivity_over_relaxation_time_by_axis_1e18_per_ohm_m_s": {"best conducting": {"300 K": 0.16, "600 K": 0.84, "900 K": 1.8}, "second": {"300 K": 0.08, "600 K": 0.51, "900 K": 1.3}, "third": {"300 K": 0.069, "600 K": 0.45, "900 K": 1.1}}, "undoped_carriers_of_each_sign_per_cm3": {"300 K": 9e+16, "600 K": 8.5e+17, "900 K": 3e+18}, "fermi_level_below_the_valence_band_top_eV": {"300 K": [-0.02, 0.05, 0.16, 0.39], "600 K": [-0.12, -0.02, 0.13, 0.37], "900 K": [-0.2, -0.12, 0.07, 0.35]}, "conductivity_mass_in_electron_masses": {"300 K": [0.18, 0.23, 0.38, 0.58], "600 K": [0.31, 0.33, 0.41, 0.6], "900 K": [0.42, 0.42, 0.47, 0.65]}, "seebeck_mass_in_electron_masses": {"300 K": [0.25, 0.33, 0.68, 1.4], "600 K": [0.51, 0.55, 0.79, 1.4], "900 K": [0.77, 0.79, 0.93, 1.3]}, "highest_power_factor_over_relaxation_time_1e10_W_per_m_K2_s": {"300 K": 8.3, "600 K": 29, "900 K": 53}, "doping_at_that_power_factor_per_cm3": {"300 K": 1e+21, "600 K": 9e+20, "900 K": 9e+20}, "seebeck_coefficient_at_that_power_factor_microvolt_per_K": {"300 K": 41, "600 K": 81, "900 K": 117}, "with_a_coefficient_of_at_least_100_microvolt_per_K": {"highest_power_factor_over_relaxation_time_1e10_W_per_m_K2_s": {"300 K": 5.5, "600 K": 28}, "doping_at_that_power_factor_per_cm3": {"300 K": 7e+19, "600 K": 5e+20}, "seebeck_coefficient_at_that_power_factor_microvolt_per_K": {"300 K": 101, "600 K": 100}}, "gap_of_these_bands_eV": 0.08}, "ground_state": {"method": "r²SCAN", "program": "dft", "energy_above_hull_meV_per_atom": 22, "magnetic_order": "none"}, "notes_on_the_results": {"notes": ["The undoped crystal's own electrons and holes change the coefficient by 10 μV/K or more up to 10¹⁸ per cm³ at 300 K, up to 10¹⁹ at 600 K and up to 10¹⁹ at 900 K, and the second set's often at heavier doping and lower temperature too. Those values, of which some even have their sign reversed, hang on the gap, and on giving electrons and holes the same relaxation time. r²SCAN usually makes a gap too narrow. HSE06 gives these bands a gap of 0.49 eV.", "The bands have a gap of 0.08 eV, against a gap of 0.09 eV without spin–orbit coupling. A narrow gap or an overlap can change much with the method, and these results with it.", "Within 0.3 eV of their top, the valence bands have maxima at Γ (one valley) and at Γ (one valley, 0.22 eV lower).", "The highest power factor is sought among the dopings of 10¹⁷ to 10²¹ per cm³ that give the coefficient the carriers' own sign, and leave the Fermi level within 0.5 eV of the gap. At 300 K it is still rising at one of those limits. At 300 and 600 K its coefficient is under 100 μV/K in size, so the carriers' own conduction of heat would leave a poor thermoelectric.", "The remaining notes are on the crystal's structure and ground state.", "In r²SCAN, a gap as narrow as this crystal's is often half the real one, or less."]}, "run_times": {"this_property": ["r²SCAN+SOC single point with band energies, 2 runs (8 atoms, 288 k-points): 25 s (bands at 58 k-points) and 1.7 min (bands at 142 k-points) on 16 vCPUs.", "r²SCAN+SOC single point with band energies, 2 runs (8 atoms, 288 k-points): 38 s (bands at 106 k-points) and 57 s (bands at 181 k-points) on 16 vCPUs (AMD EPYC).", "BoltzTraP2, band interpolation and Boltzmann transport (8 atoms, 10 bands, 459 irreducible k-points): 22 s on 4 vCPUs (Intel Xeon).", "BoltzTraP2, band interpolation and search for valleys (8 atoms, 10 bands, 459 irreducible k-points): 21 s on 4 vCPUs (Intel Xeon).", "Together these used 62 vCPU-minutes."]}}